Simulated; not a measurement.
{"formula": "Ag2CdGeTe2Se2", "space_group": "C2", "property": "Seebeck coefficient against doping and temperature", "of": {"carriers": "holes"}, "method": {"name": "Boltzmann equation at a constant relaxation time, on HSE06's bands with spin–orbit coupling, as our own script fitted them to its levels and r²SCAN's", "program": "The DFT code and BoltzTraP2 26.3.1", "known_error": "In our tests on 16 doped crystals with gaps under 1 eV in r²SCAN, it missed 66 measured coefficients by 20 μV/K in the median, and nine in ten by under 70."}, "notes": ["BoltzTraP2 interpolated the bands from 259 k-points that symmetry leaves distinct, and misses further points near the edges by about 2 meV.", "Each mass is that of one parabolic band with as many holes and the same conductivity or Seebeck coefficient. Those are of the holes alone, and count the undoped crystal's own among them.", "The values without an axis are for grains of all orientations side by side. In so low a symmetry the axes are the conductivity's principal ones, which are found anew at each doping and temperature.", "While one sign of carrier conducts, the coefficient depends on how the relaxation time changes with energy, and not on its length. The second set of values has scattering in proportion to the density of states, which in doped crystals missed measurements by more, nearly always falling short, and sometimes had the wrong sign.", "Doping only moves the Fermi level in the static crystal's bands, which is crude at 10²¹ per cm³. Phonon drag and polarons are left out, and whether the crystal can be so doped or so heated isn't calculated.", "The remaining notes are on the crystal's structure and ground state.", "The ground state's two gaps alone don't show whether spin–orbit coupling has inverted the bands.", "r²SCAN+rVV10 puts Cu's and Ag's filled d levels too high, so such a compound's gap is typically 0.6 to 1.1 eV too narrow, and can close.", "With spin–orbit coupling a gap in r²SCAN+rVV10 is usually too narrow, unless the bands are inverted, so it needn't be nearer the real one than the gap without."], "caution": "Some of these results are doubtful; see the notes after them.", "values": {"net_doping_per_cm3": [1e+18, 1e+19, 1e+20, 1e+21], "seebeck_coefficient_microvolt_per_K": {"300 K": [423, 241, 115, 54], "600 K": [568, 376, 206, 95], "900 K": [254, 453, 274, 127]}, "seebeck_coefficient_with_scattering_by_density_of_states_microvolt_per_K": {"300 K": [319, 142, 53, -3], "600 K": [418, 260, 106, 15], "900 K": [-392, 224, 158, 38]}, "seebeck_coefficient_by_axis_microvolt_per_K": {"best conducting": {"300 K": [412, 228, 107, 59], "600 K": [552, 360, 192, 102], "900 K": [271, 437, 260, 133]}, "second": {"300 K": [414, 237, 118, 51], "600 K": [571, 380, 211, 93], "900 K": [266, 460, 282, 127]}, "third": {"300 K": [462, 273, 124, 50], "600 K": [588, 395, 216, 90], "900 K": [220, 464, 282, 120]}}, "conductivity_over_relaxation_time_1e18_per_ohm_m_s": {"300 K": [0.053, 0.49, 4.1, 33], "600 K": [0.042, 0.41, 3.9, 31], "900 K": [0.059, 0.36, 3.5, 29]}, "conductivity_over_relaxation_time_by_axis_1e18_per_ohm_m_s": {"best conducting": {"300 K": [0.071, 0.65, 4.8, 37], "600 K": [0.05, 0.49, 4.3, 35], "900 K": [0.063, 0.4, 3.7, 32]}, "second": {"300 K": [0.056, 0.5, 4.1, 34], "600 K": [0.043, 0.43, 4.0, 32], "900 K": [0.062, 0.38, 3.7, 29]}, "third": {"300 K": [0.033, 0.33, 3.3, 29], "600 K": [0.033, 0.33, 3.2, 27], "900 K": [0.052, 0.31, 3.0, 25]}}, "undoped_seebeck_coefficient_microvolt_per_K": {"600 K": -391, "900 K": -262}, "undoped_seebeck_coefficient_with_scattering_by_density_of_states_microvolt_per_K": {"600 K": -568, "900 K": -373}, "undoped_seebeck_coefficient_by_axis_microvolt_per_K": {"best conducting": {"600 K": -391, "900 K": -254}, "second": {"600 K": -356, "900 K": -248}, "third": {"600 K": -431, "900 K": -284}}, "undoped_conductivity_over_relaxation_time_1e18_per_ohm_m_s": {"600 K": 0.0045, "900 K": 0.074}, "undoped_conductivity_over_relaxation_time_by_axis_1e18_per_ohm_m_s": {"best conducting": {"600 K": 0.0047, "900 K": 0.077}, "second": {"600 K": 0.0046, "900 K": 0.075}, "third": {"600 K": 0.0041, "900 K": 0.071}}, "undoped_carriers_of_each_sign_per_cm3": {"600 K": 1.7e+16, "900 K": 3.4e+17}, "fermi_level_below_the_valence_band_top_eV": {"300 K": [-0.06, 0.01, 0.11, 0.32], "600 K": [-0.19, -0.07, 0.07, 0.3], "900 K": [-0.35, -0.18, 0.01, 0.27]}, "conductivity_mass_in_electron_masses": {"300 K": [0.53, 0.57, 0.69, 0.85], "600 K": [0.67, 0.68, 0.73, 0.9], "900 K": [0.78, 0.78, 0.81, 0.98]}, "seebeck_mass_in_electron_masses": {"300 K": [0.58, 0.63, 0.92, 1.8], "600 K": [0.91, 0.93, 1.1, 1.7], "900 K": [1.2, 1.2, 1.3, 1.6]}, "highest_power_factor_over_relaxation_time_1e10_W_per_m_K2_s": {"300 K": 9.7, "600 K": 28, "900 K": 47}, "doping_at_that_power_factor_per_cm3": {"300 K": 1e+21, "600 K": 1e+21, "900 K": 9e+20}, "seebeck_coefficient_at_that_power_factor_microvolt_per_K": {"300 K": 54, "600 K": 95, "900 K": 132}, "with_a_coefficient_of_at_least_100_microvolt_per_K": {"highest_power_factor_over_relaxation_time_1e10_W_per_m_K2_s": {"300 K": 5.7, "600 K": 28}, "doping_at_that_power_factor_per_cm3": {"300 K": 1e+20, "600 K": 9e+20}, "seebeck_coefficient_at_that_power_factor_microvolt_per_K": {"300 K": 100, "600 K": 101}}, "gap_of_these_bands_eV": 0.67}, "structure": {"cell": {"a": 13.625, "b": 6.096, "c": 6.067, "beta": 115.02}, "sites": [["Ag", "4c", 0.2481, 0, 0.2837], ["Cd", "2a", 0, 0.5347, 0], ["Ge", "2b", 0, 0.0522, 0.5], ["Te", "4c", 0.1307, 0.7986, 0.8459], ["Se", "4c", 0.114, 0.2608, 0.3693]], "relaxed_in": "r²SCAN+rVV10", "starting_structure": "a calculated one from the Open Quantum Materials Database"}, "ground_state": {"method": "r²SCAN+rVV10", "program": "dft", "energy_above_hull_meV_per_atom": 34, "magnetic_order": "none"}, "notes_on_the_results": {"notes": ["The bands are r²SCAN's, corrected by a fit to HSE06's own levels at 37 k-points. Near the edges the fit misses a point that is left out of it by about 5 meV, on average.", "The bands have a gap of 0.67 eV, against a gap of 0.25 eV in r²SCAN with spin–orbit coupling. HSE06 was made self-consistent on a thin k-mesh, which can widen a narrow gap by about 0.05 eV.", "Within 0.3 eV of their top, the valence bands have maxima at Γ (one valley), at Γ (one valley, 0.10 eV lower) and at a point near k = (0.01, 0.46, −0.5) (2 valleys, with one spin, 0.29 eV lower). Here k is in the reciprocal axes of the conventional cell. Valleys with a barrier of under 15 meV between them count as one. Where the coupling parts the spins, a valley that is named for a point may lie beside it.", "The undoped crystal's own electrons and holes change the coefficient by 10 μV/K or more up to 10¹⁸ per cm³ at 900 K, and the second set's often at heavier doping and lower temperature too. Those values hang on the gap, and on giving electrons and holes the same relaxation time.", "The undoped values hang on the gap, and the coefficient above all on the assumption that electrons and holes have the same relaxation time. At 600 K they hold only for a perfect crystal, since a real one's defects can outnumber so few carriers. At 300 K the gap is too wide for the sums to give them.", "The highest power factor is sought among the dopings of 10¹⁷ to 10²¹ per cm³ that give the coefficient the carriers' own sign, and leave the Fermi level within 0.5 eV of the gap. At 300 and 600 K it is still rising at one of those limits. At 300 and 600 K its coefficient is under 100 μV/K in size, so the carriers' own conduction of heat would leave a poor thermoelectric."]}, "run_times": {"this_property": ["r²SCAN single point, 2 runs (8 atoms): 8 s (48 k-points) and 28 s (180 k-points) on 4 vCPUs (Intel Xeon 6975P-C).", "r²SCAN single point with band energies, 2 runs (8 atoms, 96 k-points): 15 s (bands at 5 k-points) and 68 s (bands at 185 k-points) on 4 vCPUs (Intel Xeon 6975P-C).", "r²SCAN+SOC single point with band energies, 6 runs (8 atoms, 75 k-points): from 27 s (bands at 14 k-points) to 64 s (bands at 112 k-points) on 16 vCPUs (AMD EPYC), summing to 4.4 min.", "Gaussian-process model of a hybrid's correction to the bands, 3 runs: 1 to 2 s each on 4 vCPUs (AMD EPYC), summing to 5 s.", "HSE06+SOC single point with band energies, 2 runs (8 atoms, 16 k-points, light settings): 4.4 min (bands at 12 k-points) and 5.3 min (bands at 18 k-points) on 16 vCPUs (AMD EPYC).", "BoltzTraP2, band interpolation and Boltzmann transport (8 atoms, 8 bands, 259 irreducible k-points): 17 s on 4 vCPUs (AMD EPYC).", "BoltzTraP2, band interpolation and search for valleys (8 atoms, 8 bands, 259 irreducible k-points): 16 s on 4 vCPUs (AMD EPYC).", "Together these used 3.9 vCPU-hours."]}}